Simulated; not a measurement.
{"material": "amorphous Al₀.₈Ta₀.₂O₁.₇ on GaN", "family": "amorphous insulators on GaN and silicon carbide", "design": {"channel": "GaN", "host": "Al", "guest": "Ta", "share": 0.2, "nitrogen": 0}, "what": "one periodic stack of amorphous Al₀.₈Ta₀.₂O₁.₇ and GaN(0001), with two interfaces", "formula": "Al37Ga120Ta9H18N120O87", "method": "Quenched from the melt with the learned potential PET-MAD, and partly relaxed in r²SCAN with the channel's inner planes held. The barriers use this stack's line-up, HSE06 edges for the channel, and dielectric-dependent PBE0 edges for the vibrating glass. The channel is two mirrored halves, whose backs are capped with hydrogen and face each other across a gap.", "check_against_measurements": {"summary": "Barriers for holes were compared with 18 photoemission values from three groups, mostly of simple oxides on GaN. A change of insulator within one group's values was 0.63 eV off, against 1.03 eV for predicting no change, but among the metal oxides alone it was hardly better than predicting no change. Barriers for electrons failed the same check (1.6 eV off, no better than no change), and oxynitrides, the interface's own dipole and the other properties are unchecked.", "properties": {"barrier for holes": {"bar": "missed, with an error in a change of 0.63 eV, where 0.5 was allowed and predicting no change gives 1.03", "least_change_taken_as_resolved": "0.65 eV"}}, "failed": {"barrier for electrons": "an error in a change of 1.63 eV, against a bar of 0.50 and 1.60 for predicting no change"}}, "known_limit": "Against 12 measured cases on GaN and SiC, ten of this method's conduction edges were within about 0.8 eV, as often high as low. MgO's was about 3 eV too low, and that of an oxide of Al and Ti 1.5 eV too high. So a change in the barrier for electrons between insulators was no better than predicting none.", "caveats": ["By our own rule, a cell is partly crystallised if its cations' strongest Bragg peak is over half a perfect crystal's. Glassy ones have 0.15 to 0.4 of it, and some lie between.", "The hybrid's gaps of these glasses can miss those of real films by about 2 eV either way. Silica's is 9.9 eV against a measured 8.9 (Afanas'ev and Stesmans, 2000), and MgO's barriers on GaN are 2.3 eV for holes and 0.1 for electrons, against a measured 1.2 and 2.8 (Supardan and colleagues, 2019)."], "against_photoemission": "This very pair wasn't compared. In the check's Al₂O₃ on GaN, the insulator's conduction edge over the channel's valence edge is 0.13 eV above the median of 3 series of measurements (whose values span 0.8 eV), and the barrier for holes is within 0.1 eV of the median of 2 series of measurements (whose values span 0.8 eV). This design may miss by another amount.", "quench_ps": 13.8, "partly_crystallised": false, "strongest_bragg_peak_of_the_cations": 0.339, "barriers_ev": {"electrons": 1.938, "holes": 2.0}, "r2scan_gap_at_one_k_point_ev": 1.99, "largest_force_left_ev_angstrom": 0.138, "structure_from_learned_potential": {"lattice_angstrom": [[9.567, 5.524, 0.0], [-9.567, 5.524, 0.0], [0.0, 0.0, 45.564]], "sites_fractional": [["Ga", 0.995, 0.4999, 0.6159], ["Ga", 0.1605, 0.8349, 0.6161], ["Ga", 0.9941, 0.9935, 0.613], ["Ga", 0.1635, 0.3319, 0.611], ["Ga", 0.3398, 0.6693, 0.6184], ["Ga", 0.3389, 0.1672, 0.6163], ["Ga", 0.5008, 0.4963, 0.6172], ["Ga", 0.6728, 0.8384, 0.6144], ["Ga", 0.4958, 0.9953, 0.6155], ["Ga", 0.6652, 0.331, 0.6146], ["Ga", 0.8312, 0.6628, 0.6149], ["Ga", 0.8333, 0.1654, 0.6142], ["N", 0.1694, 0.6681, 0.6046], ["N", 0.3308, 0.998, 0.6014], ["N", 0.1672, 0.1649, 0.6035], ["N", 0.333, 0.4995, 0.6034], ["N", 0.4994, 0.8309, 0.6014], ["N", 0.4984, 0.3326, 0.6005], ["N", 0.6637, 0.6654, 0.6026], ["N", 0.834, 0.0032, 0.5988], ["N", 0.6637, 0.1617, 0.602], ["N", 0.8302, 0.4968, 0.6002], ["N", 0.997, 0.8282, 0.5996], ["N", 0.0007, 0.3359, 0.6008], ["Ga", 0.1675, 0.6673, 0.5601], ["Ga", 0.333, 0.9995, 0.5589], ["Ga", 0.1672, 0.1654, 0.5586], ["Ga", 0.335, 0.5017, 0.559], ["Ga", 0.4998, 0.8331, 0.5589], ["Ga", 0.5, 0.3334, 0.5586], ["Ga", 0.6666, 0.6665, 0.5592], ["Ga", 0.8328, 0.0002, 0.5575], ["Ga", 0.6658, 0.1657, 0.5589], ["Ga", 0.8328, 0.4997, 0.5583], ["Ga", 0.9998, 0.8319, 0.5579], ["Ga", 0.9991, 0.3339, 0.5579], ["N", 0.0, 0.5, 0.5447], ["N", 0.1667, 0.8333, 0.5447], ["N", 0.0, 0.0, 0.5447], ["N", 0.1667, 0.3333, 0.5447], ["N", 0.3333, 0.6667, 0.5447], ["N", 0.3333, 0.1667, 0.5447], ["N", 0.5, 0.5, 0.5447], ["N", 0.6667, 0.8333, 0.5447], ["N", 0.5, 0.0, 0.5447], ["N", 0.6667, 0.3333, 0.5447], ["N", 0.8333, 0.6667, 0.5447], ["N", 0.8333, 0.1667, 0.5447], ["Ga", 0.0, 0.5, 0.5018], ["Ga", 0.1667, 0.8333, 0.5018], ["Ga", 0.0, 0.0, 0.5018], ["Ga", 0.1667, 0.3333, 0.5018], ["Ga", 0.3333, 0.6667, 0.5018], ["Ga", 0.3333, 0.1667, 0.5018], ["Ga", 0.5, 0.5, 0.5018], ["Ga", 0.6667, 0.8333, 0.5018], ["Ga", 0.5, 0.0, 0.5018], ["Ga", 0.6667, 0.3333, 0.5018], ["Ga", 0.8333, 0.6667, 0.5018], ["Ga", 0.8333, 0.1667, 0.5018], ["N", 0.1667, 0.6667, 0.4877], ["N", 0.3333, 1.0, 0.4877], ["N", 0.1667, 0.1667, 0.4877], ["N", 0.3333, 0.5, 0.4877], ["N", 0.5, 0.8333, 0.4877], ["N", 0.5, 0.3333, 0.4877], ["N", 0.6667, 0.6667, 0.4877], ["N", 0.8333, 1.0, 0.4877], ["N", 0.6667, 0.1667, 0.4877], ["N", 0.8333, 0.5, 0.4877], ["N", 0.0, 0.8333, 0.4877], ["N", 1.0, 0.3333, 0.4877], ["Ga", 0.1667, 0.6667, 0.4448], ["Ga", 0.3333, 1.0, 0.4448], ["Ga", 0.1667, 0.1667, 0.4448], ["Ga", 0.3333, 0.5, 0.4448], ["Ga", 0.5, 0.8333, 0.4448], ["Ga", 0.5, 0.3333, 0.4448], ["Ga", 0.6667, 0.6667, 0.4448], ["Ga", 0.8333, 1.0, 0.4448], ["Ga", 0.6667, 0.1667, 0.4448], ["Ga", 0.8333, 0.5, 0.4448], ["Ga", 0.0, 0.8333, 0.4448], ["Ga", 1.0, 0.3333, 0.4448], ["N", 0.0, 0.5, 0.4307], ["N", 0.1667, 0.8333, 0.4307], ["N", 0.0, 0.0, 0.4307], ["N", 0.1667, 0.3333, 0.4307], ["N", 0.3333, 0.6667, 0.4307], ["N", 0.3333, 0.1667, 0.4307], ["N", 0.5, 0.5, 0.4307], ["N", 0.6667, 0.8333, 0.4307], ["N", 0.5, 0.0, 0.4307], ["N", 0.6667, 0.3333, 0.4307], ["N", 0.8333, 0.6667, 0.4307], ["N", 0.8333, 0.1667, 0.4307], ["Ga", 0.0, 0.5, 0.3878], ["Ga", 0.1667, 0.8333, 0.3878], ["Ga", 0.0, 0.0, 0.3878], ["Ga", 0.1667, 0.3333, 0.3878], ["Ga", 0.3333, 0.6667, 0.3878], ["Ga", 0.3333, 0.1667, 0.3878], ["Ga", 0.5, 0.5, 0.3878], ["Ga", 0.6667, 0.8333, 0.3878], ["Ga", 0.5, 0.0, 0.3878], ["Ga", 0.6667, 0.3333, 0.3878], ["Ga", 0.8333, 0.6667, 0.3878], ["Ga", 0.8333, 0.1667, 0.3878], ["N", 0.1667, 0.6667, 0.3737], ["N", 0.3333, 1.0, 0.3737], ["N", 0.1667, 0.1667, 0.3737], ["N", 0.3333, 0.5, 0.3737], ["N", 0.5, 0.8333, 0.3737], ["N", 0.5, 0.3333, 0.3737], ["N", 0.6667, 0.6667, 0.3737], ["N", 0.8333, 1.0, 0.3737], ["N", 0.6667, 0.1667, 0.3737], ["N", 0.8333, 0.5, 0.3737], ["N", 0.0, 0.8333, 0.3737], ["N", 1.0, 0.3333, 0.3737], ["H", 0.3333, 1.0, 0.3513], ["H", 0.1667, 0.1667, 0.3513], ["H", 0.3333, 0.5, 0.3513], ["H", 0.5, 0.8333, 0.3513], ["H", 0.6667, 0.6667, 0.3513], ["H", 0.6667, 0.1667, 0.3513], ["H", 0.8333, 0.5, 0.3513], ["H", 0.0, 0.8333, 0.3513], ["H", 1.0, 0.3333, 0.3513], ["Ga", 0.0002, 0.4982, 0.9969], ["Ga", 0.1649, 0.8251, 0.999], ["Ga", 0.9979, 0.9995, 0.0016], ["Ga", 0.1685, 0.3409, 0.9989], ["Ga", 0.354, 0.6834, 0.9942], ["Ga", 0.3257, 0.1552, 0.9989], ["Ga", 0.4945, 0.4938, 0.9995], ["Ga", 0.6715, 0.8382, 0.001], ["Ga", 0.4923, 0.9894, 0.0026], ["Ga", 0.6633, 0.3303, 0.0032], ["Ga", 0.8314, 0.6596, 0.9988], ["Ga", 0.8335, 0.1677, 0.0029], ["N", 0.1729, 0.6622, 0.011], ["N", 0.325, 0.9958, 0.0152], ["N", 0.1674, 0.1703, 0.012], ["N", 0.3344, 0.5049, 0.0128], ["N", 0.5066, 0.8319, 0.016], ["N", 0.4903, 0.3252, 0.0145], ["N", 0.666, 0.6639, 0.0124], ["N", 0.8365, 0.0024, 0.0159], ["N", 0.6616, 0.16, 0.0144], ["N", 0.8361, 0.4975, 0.0143], ["N", 0.9966, 0.8301, 0.0139], ["N", 0.0018, 0.3367, 0.0142], ["Ga", 0.1686, 0.6656, 0.0551], ["Ga", 0.3316, 0.9998, 0.0575], ["Ga", 0.1676, 0.1681, 0.0563], ["Ga", 0.3338, 0.5019, 0.0557], ["Ga", 0.4998, 0.8315, 0.0576], ["Ga", 0.4977, 0.3322, 0.0571], ["Ga", 0.6668, 0.6661, 0.0561], ["Ga", 0.8335, 0.9998, 0.0579], ["Ga", 0.6657, 0.1652, 0.0575], ["Ga", 0.8352, 0.5007, 0.0569], ["Ga", 0.9996, 0.8324, 0.0567], ["Ga", 0.0013, 0.3352, 0.0569], ["N", 0.0, 0.5, 0.071], ["N", 0.1667, 0.8333, 0.071], ["N", 0.0, 0.0, 0.071], ["N", 0.1667, 0.3333, 0.071], ["N", 0.3333, 0.6667, 0.071], ["N", 0.3333, 0.1667, 0.071], ["N", 0.5, 0.5, 0.071], ["N", 0.6667, 0.8333, 0.071], ["N", 0.5, 0.0, 0.071], ["N", 0.6667, 0.3333, 0.071], ["N", 0.8333, 0.6667, 0.071], ["N", 0.8333, 0.1667, 0.071], ["Ga", 0.0, 0.5, 0.114], ["Ga", 0.1667, 0.8333, 0.114], ["Ga", 0.0, 0.0, 0.114], ["Ga", 0.1667, 0.3333, 0.114], ["Ga", 0.3333, 0.6667, 0.114], ["Ga", 0.3333, 0.1667, 0.114], ["Ga", 0.5, 0.5, 0.114], ["Ga", 0.6667, 0.8333, 0.114], ["Ga", 0.5, 0.0, 0.114], ["Ga", 0.6667, 0.3333, 0.114], ["Ga", 0.8333, 0.6667, 0.114], ["Ga", 0.8333, 0.1667, 0.114], ["N", 0.1667, 0.6667, 0.128], ["N", 0.3333, 1.0, 0.128], ["N", 0.1667, 0.1667, 0.128], ["N", 0.3333, 0.5, 0.128], ["N", 0.5, 0.8333, 0.128], ["N", 0.5, 0.3333, 0.128], ["N", 0.6667, 0.6667, 0.128], ["N", 0.8333, 1.0, 0.128], ["N", 0.6667, 0.1667, 0.128], ["N", 0.8333, 0.5, 0.128], ["N", 0.0, 0.8333, 0.128], ["N", 1.0, 0.3333, 0.128], ["Ga", 0.1667, 0.6667, 0.171], ["Ga", 0.3333, 1.0, 0.171], ["Ga", 0.1667, 0.1667, 0.171], ["Ga", 0.3333, 0.5, 0.171], ["Ga", 0.5, 0.8333, 0.171], ["Ga", 0.5, 0.3333, 0.171], ["Ga", 0.6667, 0.6667, 0.171], ["Ga", 0.8333, 1.0, 0.171], ["Ga", 0.6667, 0.1667, 0.171], ["Ga", 0.8333, 0.5, 0.171], ["Ga", 0.0, 0.8333, 0.171], ["Ga", 1.0, 0.3333, 0.171], ["N", 0.0, 0.5, 0.185], ["N", 0.1667, 0.8333, 0.185], ["N", 0.0, 0.0, 0.185], ["N", 0.1667, 0.3333, 0.185], ["N", 0.3333, 0.6667, 0.185], ["N", 0.3333, 0.1667, 0.185], ["N", 0.5, 0.5, 0.185], ["N", 0.6667, 0.8333, 0.185], ["N", 0.5, 0.0, 0.185], ["N", 0.6667, 0.3333, 0.185], ["N", 0.8333, 0.6667, 0.185], ["N", 0.8333, 0.1667, 0.185], ["Ga", 0.0, 0.5, 0.228], ["Ga", 0.1667, 0.8333, 0.228], ["Ga", 0.0, 0.0, 0.228], ["Ga", 0.1667, 0.3333, 0.228], ["Ga", 0.3333, 0.6667, 0.228], ["Ga", 0.3333, 0.1667, 0.228], ["Ga", 0.5, 0.5, 0.228], ["Ga", 0.6667, 0.8333, 0.228], ["Ga", 0.5, 0.0, 0.228], ["Ga", 0.6667, 0.3333, 0.228], ["Ga", 0.8333, 0.6667, 0.228], ["Ga", 0.8333, 0.1667, 0.228], ["N", 0.1667, 0.6667, 0.242], ["N", 0.3333, 1.0, 0.242], ["N", 0.1667, 0.1667, 0.242], ["N", 0.3333, 0.5, 0.242], ["N", 0.5, 0.8333, 0.242], ["N", 0.5, 0.3333, 0.242], ["N", 0.6667, 0.6667, 0.242], ["N", 0.8333, 1.0, 0.242], ["N", 0.6667, 0.1667, 0.242], ["N", 0.8333, 0.5, 0.242], ["N", 0.0, 0.8333, 0.242], ["N", 1.0, 0.3333, 0.242], ["H", 0.3333, 1.0, 0.2644], ["H", 0.1667, 0.1667, 0.2644], ["H", 0.3333, 0.5, 0.2644], ["H", 0.5, 0.8333, 0.2644], ["H", 0.6667, 0.6667, 0.2644], ["H", 0.6667, 0.1667, 0.2644], ["H", 0.8333, 0.5, 0.2644], ["H", 0.0, 0.8333, 0.2644], ["H", 1.0, 0.3333, 0.2644], ["O", 0.6422, 0.4868, 0.8614], ["Al", 0.973, 0.6153, 0.8654], ["O", 0.91, 0.5538, 0.9017], ["O", 0.2076, 0.6691, 0.6974], ["O", 0.5476, 0.1992, 0.7117], ["O", 0.2597, 0.0467, 0.9542], ["O", 0.3939, 0.4643, 0.9071], ["Al", 0.597, 0.7803, 0.9327], ["Al", 0.8145, 0.3242, 0.7787], ["O", 0.3979, 0.8923, 0.9697], ["Al", 0.6713, 0.3432, 0.8316], ["Al", 0.8826, 0.0788, 0.8832], ["Ta", 0.6686, 0.5465, 0.7718], ["O", 0.4891, 0.4552, 0.6565], ["O", 0.4082, 0.7513, 0.8507], ["Al", 0.4152, 0.5941, 0.7437], ["Al", 0.6352, 0.5194, 0.9399], ["Al", 0.3267, 0.4351, 0.8067], ["O", 0.1891, 0.6932, 0.8025], ["O", 0.9903, 0.7106, 0.6988], ["Al", 0.6036, 0.9236, 0.7385], ["O", 0.6869, 0.2223, 0.8056], ["Al", 0.6049, 0.096, 0.8879], ["O", 0.4024, 0.9669, 0.8179], ["O", 0.2198, 0.2359, 0.8056], ["O", 0.7539, 0.2583, 0.9077], ["Al", 0.2624, 0.561, 0.6866], ["O", 0.6919, 0.4653, 0.701], ["O", 0.3946, 0.4644, 0.8429], ["O", 0.4466, 0.9478, 0.6559], ["Ta", 0.1752, 0.2663, 0.7071], ["O", 0.9697, 0.2003, 0.8528], ["O", 0.0276, 0.8244, 0.8058], ["Ta", 0.4541, 0.4101, 0.8756], ["O", 0.967, 0.8065, 0.9165], ["O", 0.3492, 0.2761, 0.7048], ["Al", 0.0786, 0.9213, 0.944], ["O", 0.9235, 0.2258, 0.7868], ["Al", 0.3704, 0.2336, 0.7901], ["O", 0.1683, 0.3769, 0.9576], ["O", 0.7668, 0.973, 0.7582], ["O", 0.3908, 0.6737, 0.6591], ["Al", 0.331, 0.5001, 0.9396], ["Al", 0.9957, 0.3278, 0.9414], ["O", 0.1602, 0.7043, 0.8611], ["Ta", 0.8455, 0.0059, 0.6808], ["Al", 0.7624, 0.8975, 0.7943], ["O", 0.8016, 0.6052, 0.9586], ["O", 0.9798, 0.4916, 0.7796], ["O", 0.1875, 0.989, 0.845], ["Al", 0.7533, 0.3971, 0.8866], ["O", 0.6813, 0.7542, 0.8584], ["O", 0.3093, 0.5409, 0.7767], ["Ta", 0.5235, 0.3379, 0.6809], ["O", 0.5751, 0.5949, 0.7449], ["O", 0.079, 0.775, 0.9617], ["O", 0.6352, 0.3273, 0.9647], ["O", 0.0862, 0.216, 0.7438], ["Al", 0.3197, 0.9909, 0.6704], ["Al", 0.1523, 0.5282, 0.7913], ["O", 0.4606, 0.4186, 0.7863], ["O", 0.899, 0.7209, 0.8537], ["Al", 0.7193, 0.3274, 0.7242], ["O", 0.1487, 0.8803, 0.6555], ["O", 0.6978, 0.0236, 0.8702], ["O", 0.5252, 0.0083, 0.7588], ["O", 0.9414, 0.9598, 0.8706], ["Al", 0.8607, 0.0372, 0.9439], ["O", 0.8629, 0.8696, 0.6997], ["O", 0.6994, 0.3928, 0.7596], ["O", 0.9211, 0.926, 0.6486], ["Al", 0.9548, 0.634, 0.9379], ["Ta", 0.024, 0.7007, 0.7796], ["O", 0.6469, 0.3201, 0.6539], ["O", 0.4645, 0.76, 0.732], ["O", 0.5134, 0.0843, 0.9234], ["Al", 0.0019, 0.9045, 0.8393], ["O", 0.6972, 0.8933, 0.962], ["Al", 0.9579, 0.8171, 0.6737], ["O", 0.4754, 0.4643, 0.9592], ["Al", 0.2923, 0.7917, 0.8319], ["Al", 0.5979, 0.8543, 0.8526], ["O", 0.7847, 0.2313, 0.7459], ["Al", 0.3562, 0.9655, 0.941], ["Al", 0.5204, 0.8511, 0.6734], ["O", 0.7083, 0.7162, 0.8], ["O", 0.9638, 0.1886, 0.9154], ["Ta", 0.0319, 0.205, 0.8161], ["O", 0.3051, 0.4846, 0.7157], ["O", 0.2524, 0.8286, 0.9169], ["O", 0.4295, 0.6682, 0.9567], ["O", 0.3721, 0.1577, 0.6561], ["O", 0.4224, 0.976, 0.874], ["O", 0.1318, 0.3835, 0.6764], ["O", 0.6716, 0.8842, 0.653], ["Al", 0.159, 0.7746, 0.7132], ["O", 0.3517, 0.1266, 0.7624], ["O", 0.8644, 0.1827, 0.963], ["Al", 0.943, 0.3249, 0.6782], ["O", 0.7208, 0.504, 0.8112], ["O", 0.9573, 0.4709, 0.6546], ["O", 0.6338, 0.9262, 0.8126], ["O", 0.9061, 0.1731, 0.706], ["O", 0.7854, 0.933, 0.912], ["O", 0.6167, 0.3928, 0.9121], ["Al", 0.8992, 0.1595, 0.7467], ["Al", 0.872, 0.5401, 0.6814], ["O", 0.3026, 0.9543, 0.7082], ["O", 0.4997, 0.8037, 0.9043], ["Ta", 0.3109, 0.7305, 0.8935], ["O", 0.4666, 0.2351, 0.8217], ["O", 0.151, 0.7905, 0.751], ["O", 0.6502, 0.9597, 0.7005], ["O", 0.605, 0.23, 0.864], ["O", 0.9334, 0.9968, 0.8117], ["O", 0.849, 0.653, 0.6544], ["O", 0.6671, 0.6722, 0.9188], ["O", 0.8748, 0.4019, 0.7028], ["O", 0.1515, 0.4142, 0.8173], ["O", 0.0749, 0.1151, 0.6827], ["Ta", 0.3759, 0.0898, 0.8515], ["Al", 0.6291, 0.2565, 0.9325], ["O", 0.8687, 0.1744, 0.6534], ["Al", 0.4236, 0.0703, 0.7368], ["O", 0.86, 0.6626, 0.7595], ["Al", 0.7229, 0.6406, 0.8369], ["Al", 0.8255, 0.8072, 0.895], ["O", 0.9873, 0.9988, 0.9602], ["O", 0.2325, 0.5619, 0.912], ["Al", 0.5639, 0.0359, 0.7983], ["O", 0.8486, 0.4427, 0.8518], ["O", 0.3537, 0.2159, 0.8776], ["O", 0.9813, 0.4814, 0.9543]]}, "structure_after_r2scan": {"lattice_angstrom": [[9.567, 5.524, 0.0], [-9.567, 5.524, 0.0], [0.0, 0.0, 45.564]], "sites_fractional": [["Ga", 0.9967, 0.5006, 0.6159], ["Ga", 0.1624, 0.8352, 0.6162], ["Ga", 0.9953, 0.9939, 0.6131], ["Ga", 0.1653, 0.333, 0.6121], ["Ga", 0.3402, 0.6704, 0.6193], ["Ga", 0.3405, 0.1668, 0.6165], ["Ga", 0.5014, 0.4966, 0.6175], ["Ga", 0.6726, 0.8373, 0.6165], ["Ga", 0.499, 0.9943, 0.617], ["Ga", 0.6661, 0.3316, 0.6152], ["Ga", 0.8324, 0.663, 0.6151], ["Ga", 0.8352, 0.1667, 0.6144], ["N", 0.1705, 0.6686, 0.6044], ["N", 0.3341, 0.998, 0.6019], ["N", 0.1688, 0.1657, 0.6036], ["N", 0.3342, 0.5007, 0.6037], ["N", 0.5014, 0.831, 0.6022], ["N", 0.4994, 0.3328, 0.6009], ["N", 0.665, 0.6659, 0.603], ["N", 0.833, 0.0017, 0.5997], ["N", 0.6647, 0.1622, 0.6025], ["N", 0.8314, 0.4972, 0.6004], ["N", 0.9986, 0.8289, 0.5998], ["N", 0.0023, 0.3364, 0.6009], ["Ga", 0.1679, 0.6674, 0.5602], ["Ga", 0.3337, 0.9995, 0.5592], ["Ga", 0.1675, 0.1659, 0.5588], ["Ga", 0.335, 0.5019, 0.5593], ["Ga", 0.5002, 0.8333, 0.5595], ["Ga", 0.5002, 0.3336, 0.5588], ["Ga", 0.6666, 0.6669, 0.5596], ["Ga", 0.8322, 0.9997, 0.558], ["Ga", 0.6656, 0.1656, 0.5593], ["Ga", 0.8329, 0.4997, 0.5585], ["Ga", 0.9999, 0.8318, 0.5581], ["Ga", 0.9995, 0.334, 0.5581], ["N", 0.0, 0.5, 0.5447], ["N", 0.1667, 0.8333, 0.5447], ["N", 0.0, 0.0, 0.5447], ["N", 0.1667, 0.3333, 0.5447], ["N", 0.3333, 0.6667, 0.5447], ["N", 0.3333, 0.1667, 0.5447], ["N", 0.5, 0.5, 0.5447], ["N", 0.6667, 0.8333, 0.5447], ["N", 0.5, 0.0, 0.5447], ["N", 0.6667, 0.3333, 0.5447], ["N", 0.8333, 0.6667, 0.5447], ["N", 0.8333, 0.1667, 0.5447], ["Ga", 0.0, 0.5, 0.5018], ["Ga", 0.1667, 0.8333, 0.5018], ["Ga", 0.0, 0.0, 0.5018], ["Ga", 0.1667, 0.3333, 0.5018], ["Ga", 0.3333, 0.6667, 0.5018], ["Ga", 0.3333, 0.1667, 0.5018], ["Ga", 0.5, 0.5, 0.5018], ["Ga", 0.6667, 0.8333, 0.5018], ["Ga", 0.5, 0.0, 0.5018], ["Ga", 0.6667, 0.3333, 0.5018], ["Ga", 0.8333, 0.6667, 0.5018], ["Ga", 0.8333, 0.1667, 0.5018], ["N", 0.1667, 0.6667, 0.4877], ["N", 0.3333, 1.0, 0.4877], ["N", 0.1667, 0.1667, 0.4877], ["N", 0.3333, 0.5, 0.4877], ["N", 0.5, 0.8333, 0.4877], ["N", 0.5, 0.3333, 0.4877], ["N", 0.6667, 0.6667, 0.4877], ["N", 0.8333, 1.0, 0.4877], ["N", 0.6667, 0.1667, 0.4877], ["N", 0.8333, 0.5, 0.4877], ["N", 0.0, 0.8333, 0.4877], ["N", 1.0, 0.3333, 0.4877], ["Ga", 0.1667, 0.6667, 0.4448], ["Ga", 0.3333, 1.0, 0.4448], ["Ga", 0.1667, 0.1667, 0.4448], ["Ga", 0.3333, 0.5, 0.4448], ["Ga", 0.5, 0.8333, 0.4448], ["Ga", 0.5, 0.3333, 0.4448], ["Ga", 0.6667, 0.6667, 0.4448], ["Ga", 0.8333, 1.0, 0.4448], ["Ga", 0.6667, 0.1667, 0.4448], ["Ga", 0.8333, 0.5, 0.4448], ["Ga", 0.0, 0.8333, 0.4448], ["Ga", 1.0, 0.3333, 0.4448], ["N", 0.0, 0.5, 0.4307], ["N", 0.1667, 0.8333, 0.4307], ["N", 0.0, 0.0, 0.4307], ["N", 0.1667, 0.3333, 0.4307], ["N", 0.3333, 0.6667, 0.4307], ["N", 0.3333, 0.1667, 0.4307], ["N", 0.5, 0.5, 0.4307], ["N", 0.6667, 0.8333, 0.4307], ["N", 0.5, 0.0, 0.4307], ["N", 0.6667, 0.3333, 0.4307], ["N", 0.8333, 0.6667, 0.4307], ["N", 0.8333, 0.1667, 0.4307], ["Ga", 0.0, 0.5, 0.3878], ["Ga", 0.1667, 0.8333, 0.3878], ["Ga", 0.0, 0.0, 0.3878], ["Ga", 0.1667, 0.3333, 0.3878], ["Ga", 0.3333, 0.6667, 0.3878], ["Ga", 0.3333, 0.1667, 0.3878], ["Ga", 0.5, 0.5, 0.3878], ["Ga", 0.6667, 0.8333, 0.3878], ["Ga", 0.5, 0.0, 0.3878], ["Ga", 0.6667, 0.3333, 0.3878], ["Ga", 0.8333, 0.6667, 0.3878], ["Ga", 0.8333, 0.1667, 0.3878], ["N", 0.1667, 0.6667, 0.3737], ["N", 0.3333, 1.0, 0.3737], ["N", 0.1667, 0.1667, 0.3737], ["N", 0.3333, 0.5, 0.3737], ["N", 0.5, 0.8333, 0.3737], ["N", 0.5, 0.3333, 0.3737], ["N", 0.6667, 0.6667, 0.3737], ["N", 0.8333, 1.0, 0.3737], ["N", 0.6667, 0.1667, 0.3737], ["N", 0.8333, 0.5, 0.3737], ["N", 0.0, 0.8333, 0.3737], ["N", 1.0, 0.3333, 0.3737], ["H", 0.3333, 1.0, 0.3513], ["H", 0.1667, 0.1667, 0.3513], ["H", 0.3333, 0.5, 0.3513], ["H", 0.5, 0.8333, 0.3513], ["H", 0.6667, 0.6667, 0.3513], ["H", 0.6667, 0.1667, 0.3513], ["H", 0.8333, 0.5, 0.3513], ["H", 0.0, 0.8333, 0.3513], ["H", 1.0, 0.3333, 0.3513], ["Ga", 0.9989, 0.5004, 0.9971], ["Ga", 0.163, 0.8284, 0.999], ["Ga", 0.9986, 0.0029, 0.0016], ["Ga", 0.1683, 0.3429, 0.9989], ["Ga", 0.3521, 0.682, 0.9959], ["Ga", 0.3293, 0.1586, 0.9973], ["Ga", 0.4944, 0.4966, 0.9995], ["Ga", 0.6712, 0.843, 0.0013], ["Ga", 0.4957, 0.9975, 0.0013], ["Ga", 0.6599, 0.3281, 0.0032], ["Ga", 0.8289, 0.6614, 0.999], ["Ga", 0.834, 0.1708, 0.0032], ["N", 0.1719, 0.6653, 0.0109], ["N", 0.3253, 0.9979, 0.0147], ["N", 0.1692, 0.1731, 0.0117], ["N", 0.3341, 0.5063, 0.0132], ["N", 0.505, 0.836, 0.0157], ["N", 0.4906, 0.33, 0.0146], ["N", 0.6651, 0.6678, 0.0124], ["N", 0.8375, 0.0055, 0.016], ["N", 0.6644, 0.1619, 0.0158], ["N", 0.8331, 0.4979, 0.0137], ["N", 0.9951, 0.8319, 0.0139], ["N", 0.003, 0.3402, 0.0143], ["Ga", 0.1683, 0.6662, 0.0553], ["Ga", 0.332, 0.0002, 0.057], ["Ga", 0.1684, 0.1686, 0.056], ["Ga", 0.3336, 0.5016, 0.056], ["Ga", 0.4998, 0.8327, 0.0574], ["Ga", 0.4974, 0.3325, 0.057], ["Ga", 0.6665, 0.6667, 0.0562], ["Ga", 0.8337, 0.0003, 0.058], ["Ga", 0.6658, 0.1651, 0.0579], ["Ga", 0.8344, 0.5001, 0.0567], ["Ga", 0.9993, 0.8328, 0.0567], ["Ga", 0.0014, 0.3354, 0.0569], ["N", 0.0, 0.5, 0.071], ["N", 0.1667, 0.8333, 0.071], ["N", 0.0, 0.0, 0.071], ["N", 0.1667, 0.3333, 0.071], ["N", 0.3333, 0.6667, 0.071], ["N", 0.3333, 0.1667, 0.071], ["N", 0.5, 0.5, 0.071], ["N", 0.6667, 0.8333, 0.071], ["N", 0.5, 0.0, 0.071], ["N", 0.6667, 0.3333, 0.071], ["N", 0.8333, 0.6667, 0.071], ["N", 0.8333, 0.1667, 0.071], ["Ga", 0.0, 0.5, 0.114], ["Ga", 0.1667, 0.8333, 0.114], ["Ga", 0.0, 0.0, 0.114], ["Ga", 0.1667, 0.3333, 0.114], ["Ga", 0.3333, 0.6667, 0.114], ["Ga", 0.3333, 0.1667, 0.114], ["Ga", 0.5, 0.5, 0.114], ["Ga", 0.6667, 0.8333, 0.114], ["Ga", 0.5, 0.0, 0.114], ["Ga", 0.6667, 0.3333, 0.114], ["Ga", 0.8333, 0.6667, 0.114], ["Ga", 0.8333, 0.1667, 0.114], ["N", 0.1667, 0.6667, 0.128], ["N", 0.3333, 1.0, 0.128], ["N", 0.1667, 0.1667, 0.128], ["N", 0.3333, 0.5, 0.128], ["N", 0.5, 0.8333, 0.128], ["N", 0.5, 0.3333, 0.128], ["N", 0.6667, 0.6667, 0.128], ["N", 0.8333, 1.0, 0.128], ["N", 0.6667, 0.1667, 0.128], ["N", 0.8333, 0.5, 0.128], ["N", 0.0, 0.8333, 0.128], ["N", 1.0, 0.3333, 0.128], ["Ga", 0.1667, 0.6667, 0.171], ["Ga", 0.3333, 1.0, 0.171], ["Ga", 0.1667, 0.1667, 0.171], ["Ga", 0.3333, 0.5, 0.171], ["Ga", 0.5, 0.8333, 0.171], ["Ga", 0.5, 0.3333, 0.171], ["Ga", 0.6667, 0.6667, 0.171], ["Ga", 0.8333, 1.0, 0.171], ["Ga", 0.6667, 0.1667, 0.171], ["Ga", 0.8333, 0.5, 0.171], ["Ga", 0.0, 0.8333, 0.171], ["Ga", 1.0, 0.3333, 0.171], ["N", 0.0, 0.5, 0.185], ["N", 0.1667, 0.8333, 0.185], ["N", 0.0, 0.0, 0.185], ["N", 0.1667, 0.3333, 0.185], ["N", 0.3333, 0.6667, 0.185], ["N", 0.3333, 0.1667, 0.185], ["N", 0.5, 0.5, 0.185], ["N", 0.6667, 0.8333, 0.185], ["N", 0.5, 0.0, 0.185], ["N", 0.6667, 0.3333, 0.185], ["N", 0.8333, 0.6667, 0.185], ["N", 0.8333, 0.1667, 0.185], ["Ga", 0.0, 0.5, 0.228], ["Ga", 0.1667, 0.8333, 0.228], ["Ga", 0.0, 0.0, 0.228], ["Ga", 0.1667, 0.3333, 0.228], ["Ga", 0.3333, 0.6667, 0.228], ["Ga", 0.3333, 0.1667, 0.228], ["Ga", 0.5, 0.5, 0.228], ["Ga", 0.6667, 0.8333, 0.228], ["Ga", 0.5, 0.0, 0.228], ["Ga", 0.6667, 0.3333, 0.228], ["Ga", 0.8333, 0.6667, 0.228], ["Ga", 0.8333, 0.1667, 0.228], ["N", 0.1667, 0.6667, 0.242], ["N", 0.3333, 1.0, 0.242], ["N", 0.1667, 0.1667, 0.242], ["N", 0.3333, 0.5, 0.242], ["N", 0.5, 0.8333, 0.242], ["N", 0.5, 0.3333, 0.242], ["N", 0.6667, 0.6667, 0.242], ["N", 0.8333, 1.0, 0.242], ["N", 0.6667, 0.1667, 0.242], ["N", 0.8333, 0.5, 0.242], ["N", 0.0, 0.8333, 0.242], ["N", 1.0, 0.3333, 0.242], ["H", 0.3333, 1.0, 0.2644], ["H", 0.1667, 0.1667, 0.2644], ["H", 0.3333, 0.5, 0.2644], ["H", 0.5, 0.8333, 0.2644], ["H", 0.6667, 0.6667, 0.2644], ["H", 0.6667, 0.1667, 0.2644], ["H", 0.8333, 0.5, 0.2644], ["H", 0.0, 0.8333, 0.2644], ["H", 1.0, 0.3333, 0.2644], ["O", 0.6451, 0.5099, 0.8656], ["Al", 0.9736, 0.6277, 0.8648], ["O", 0.913, 0.5658, 0.9011], ["O", 0.1954, 0.6451, 0.7081], ["O", 0.5485, 0.2008, 0.712], ["O", 0.2559, 0.052, 0.9552], ["O", 0.3923, 0.479, 0.9057], ["Al", 0.5875, 0.7953, 0.9343], ["Al", 0.823, 0.3345, 0.7778], ["O", 0.4144, 0.9132, 0.9671], ["Al", 0.6728, 0.3474, 0.8298], ["Al", 0.8873, 0.0965, 0.8826], ["Ta", 0.6736, 0.56, 0.772], ["O", 0.4867, 0.456, 0.6569], ["O", 0.4139, 0.7688, 0.8513], ["Al", 0.4274, 0.6147, 0.7395], ["Al", 0.6313, 0.5412, 0.9384], ["Al", 0.3338, 0.4491, 0.8023], ["O", 0.1966, 0.7059, 0.8018], ["O", 0.9923, 0.7099, 0.6987], ["Al", 0.6202, 0.9404, 0.736], ["O", 0.6924, 0.2296, 0.8045], ["Al", 0.6059, 0.1113, 0.8866], ["O", 0.4067, 0.9791, 0.8167], ["O", 0.2287, 0.2468, 0.8046], ["O", 0.7533, 0.2707, 0.9071], ["Al", 0.2588, 0.5634, 0.6874], ["O", 0.6887, 0.4681, 0.7022], ["O", 0.4082, 0.4908, 0.8382], ["O", 0.4572, 0.9505, 0.6578], ["Ta", 0.1783, 0.2723, 0.7071], ["O", 0.9839, 0.2171, 0.8518], ["O", 0.0346, 0.8368, 0.8066], ["Ta", 0.4512, 0.4319, 0.8727], ["O", 0.9563, 0.8132, 0.9171], ["O", 0.3497, 0.274, 0.7053], ["Al", 0.0761, 0.9254, 0.9438], ["O", 0.928, 0.2359, 0.7862], ["Al", 0.3751, 0.2415, 0.7879], ["O", 0.1685, 0.3879, 0.9577], ["O", 0.7747, 0.9824, 0.7575], ["O", 0.3784, 0.6789, 0.6604], ["Al", 0.3281, 0.5116, 0.939], ["Al", 0.995, 0.3363, 0.9414], ["O", 0.1615, 0.7182, 0.8604], ["Ta", 0.8575, 0.014, 0.6811], ["Al", 0.7687, 0.9087, 0.7937], ["O", 0.7902, 0.5989, 0.9589], ["O", 0.9863, 0.5048, 0.7788], ["O", 0.1888, 0.0046, 0.8452], ["Al", 0.7508, 0.4124, 0.8866], ["O", 0.6816, 0.7684, 0.8592], ["O", 0.3243, 0.5689, 0.773], ["Ta", 0.5228, 0.3397, 0.6811], ["O", 0.5912, 0.6324, 0.747], ["O", 0.0716, 0.7768, 0.9617], ["O", 0.5886, 0.2558, 0.9682], ["O", 0.0973, 0.2267, 0.7449], ["Al", 0.3267, 0.9906, 0.6702], ["Al", 0.1627, 0.5455, 0.788], ["O", 0.4605, 0.4242, 0.7816], ["O", 0.9001, 0.7332, 0.8532], ["Al", 0.7187, 0.332, 0.7244], ["O", 0.154, 0.8788, 0.656], ["O", 0.7009, 0.0402, 0.8688], ["O", 0.5258, 0.0027, 0.7576], ["O", 0.9412, 0.9724, 0.8706], ["Al", 0.8619, 0.0469, 0.9439], ["O", 0.8738, 0.8783, 0.7008], ["O", 0.7065, 0.404, 0.76], ["O", 0.9271, 0.9293, 0.6492], ["Al", 0.9477, 0.6373, 0.9378], ["Ta", 0.0332, 0.7171, 0.7798], ["O", 0.6566, 0.3328, 0.6547], ["O", 0.4862, 0.7784, 0.7197], ["O", 0.5072, 0.1006, 0.9194], ["Al", 0.0034, 0.9168, 0.8395], ["O", 0.6982, 0.9043, 0.9625], ["Al", 0.9612, 0.8189, 0.674], ["O", 0.4746, 0.4721, 0.9589], ["Al", 0.2972, 0.8052, 0.8316], ["Al", 0.6028, 0.8709, 0.8512], ["O", 0.7868, 0.2363, 0.7456], ["Al", 0.3625, 0.985, 0.9403], ["Al", 0.526, 0.8489, 0.6785], ["O", 0.7149, 0.7292, 0.8009], ["O", 0.9684, 0.2049, 0.9148], ["Ta", 0.0414, 0.2174, 0.8148], ["O", 0.3209, 0.4899, 0.7138], ["O", 0.2492, 0.8481, 0.9165], ["O", 0.4276, 0.6754, 0.9576], ["O", 0.379, 0.1581, 0.6563], ["O", 0.4206, 0.989, 0.8721], ["O", 0.1351, 0.3888, 0.676], ["O", 0.6713, 0.8724, 0.656], ["Al", 0.1584, 0.773, 0.7143], ["O", 0.3581, 0.1267, 0.7622], ["O", 0.868, 0.1908, 0.9634], ["Al", 0.9463, 0.3293, 0.6782], ["O", 0.705, 0.5097, 0.8124], ["O", 0.9651, 0.4781, 0.655], ["O", 0.6382, 0.9365, 0.8116], ["O", 0.9278, 0.1896, 0.7065], ["O", 0.7864, 0.9528, 0.9115], ["O", 0.6279, 0.4091, 0.9157], ["Al", 0.9088, 0.1718, 0.7466], ["Al", 0.869, 0.5391, 0.6808], ["O", 0.3082, 0.9484, 0.7077], ["O", 0.4967, 0.8279, 0.9064], ["Ta", 0.3107, 0.7502, 0.8937], ["O", 0.4732, 0.2481, 0.8195], ["O", 0.1559, 0.8153, 0.7512], ["O", 0.6781, 0.993, 0.6999], ["O", 0.6046, 0.2454, 0.8632], ["O", 0.9379, 0.0083, 0.8113], ["O", 0.8492, 0.6555, 0.6548], ["O", 0.6624, 0.6931, 0.9194], ["O", 0.8703, 0.4012, 0.7021], ["O", 0.162, 0.4275, 0.813], ["O", 0.0835, 0.1215, 0.6822], ["Ta", 0.3785, 0.1049, 0.8497], ["Al", 0.6285, 0.2639, 0.9328], ["O", 0.8733, 0.1779, 0.6535], ["Al", 0.4242, 0.0683, 0.7359], ["O", 0.8652, 0.6733, 0.7608], ["Al", 0.7222, 0.6527, 0.8378], ["Al", 0.8205, 0.8237, 0.8953], ["O", 0.9865, 0.0052, 0.9602], ["O", 0.2354, 0.5828, 0.9129], ["Al", 0.5667, 0.0435, 0.7969], ["O", 0.8449, 0.4556, 0.8511], ["O", 0.3583, 0.239, 0.8746], ["O", 0.9745, 0.4846, 0.9547]]}, "definitions": "The barrier for holes is the channel's valence edge less the insulator's, and that for electrons is the insulator's conduction edge less the channel's. By our own rule, the glass's valence edge passes over one filled level for every 20 anions, which in oxides usually puts it 0.2 to 0.7 eV under the highest, and with nitrogen can put it further. Its conduction edge passes over up to as many empty levels that are spread over fewer than ten atoms.", "run_times": ["r²SCAN and HSE06 on the channel's crystal (4 atoms): 11 s on 16 vCPUs (Intel Xeon).", "melt, quench and vibrations of the glass with PET-MAD, 6 runs (119 atoms): 1,177 to 2,408 s each on 4 vCPUs (AMD EPYC, Intel Xeon).", "r²SCAN relaxation of the glass in the DFT code, 6 runs (119 atoms): 113 to 443 s each on 16 vCPUs (AMD EPYC, Intel Xeon).", "levels of the glass in the DFT code, once with HSE06 and twice with dielectric-dependent PBE0, 6 runs (119 atoms): 193 to 352 s each on 16 vCPUs (AMD EPYC, Intel Xeon).", "melt and quench of the insulator on the channel with PET-MAD, 10 runs (301 atoms): 743 to 2,340 s each on 16 vCPUs (AMD EPYC, Intel Xeon).", "r²SCAN relaxation of the stack in the DFT code, 10 runs (391 atoms): 323 to 954 s each on 16 vCPUs (AMD EPYC, Intel Xeon)."]}